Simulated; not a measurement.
{"formula": "C9H10HoNO9", "space_group": "P-1", "property": "Bader charges", "method": {"name": "r²SCAN+rVV10, with Bader's analysis of the density", "program": "our DFT code", "known_error": "In our tests on ten compounds of lanthanides with 4f in the core, our DFT code's charge on the lanthanide was 0.03 to 0.08 e higher than VASP's, and no other element's differed by more."}, "notes": ["Sites are numbered by element in the order of the structure's list, and are given only where an element's atoms differ by 0.05 e or more.", "A Bader charge is not an oxidation state: in a salt it's usually smaller, and in an alloy it also counts how the atoms share the space.", "Our own script averages the atoms' charges, and gives any maximum of the density on a bond between two like atoms of a non-metal or metalloid to those atoms.", "The remaining notes are on the crystal's structure and ground state.", "Ho is calculated as trivalent, with its 4f electrons held in the core, so their moment and levels are left out. Its PAW file is pslibrary's, regenerated with an added f projector that was set by agreement with VASP.", "The gap in r²SCAN+rVV10 is usually too narrow, but the 4f levels that are left out, above all Pr's and Tb's, can really lie inside a wide gap, and make the real one narrower still."], "values": {"mean_charges_e": {"N": -1.33, "H": 0.35, "Ho": 2.32, "C": 0.78, "O": -1.27}, "charges_of_unlike_sites_e": {"H1": 0.65, "H2": 0.04, "H3": 0.51, "H4": 0.65, "H5": 0.06, "H6": 0.08, "H7": 0.13, "H8": 0.1, "H9": 0.65, "H10": 0.61, "C1": 1.75, "C2": 1.74, "C3": -0.01, "C4": 1.34, "C5": 0.45, "C6": -0.03, "C7": 0.03, "C8": -0.03, "C9": 1.77, "O1": -1.27, "O2": -1.26, "O3": -1.3, "O4": -1.27, "O5": -1.27, "O6": -1.27, "O7": -1.3, "O8": -1.23, "O9": -1.28}, "mean_basin_volumes_Å3": {"N": 13.2, "H": 4.1, "Ho": 12.5, "C": 7.7, "O": 15.9}}, "structure": {"cell": {"a": 7.155, "b": 8.399, "c": 10.31, "alpha": 106.22, "beta": 98.81, "gamma": 94.37}, "sites": [["N", "2i", 0.1751, 0.0456, 0.4164], ["H", "2i", 0.0248, 0.6405, 0.6343], ["H", "2i", 0.0317, 0.7373, 0.2618], ["H", "2i", 0.1041, 0.0446, 0.3218], ["H", "2i", 0.1627, 0.501, 0.6127], ["H", "2i", 0.1779, 0.6351, 0.3599], ["H", "2i", 0.2757, 0.7379, 0.2525], ["H", "2i", 0.3381, 0.3197, 0.727], ["H", "2i", 0.3403, 0.7879, 0.5881], ["H", "2i", 0.4188, 0.453, 0.1011], ["H", "2i", 0.4013, 0.3455, 0.198], ["Ho", "2i", 0.2613, 0.7424, 0.9075], ["C", "2i", 0.0319, -0.0011, 0.0743], ["C", "2i", 0.0884, 0.4622, 0.0245], ["C", "2i", 0.1733, 0.7433, 0.3216], ["C", "2i", 0.2133, 0.1999, 0.5141], ["C", "2i", 0.2203, 0.8997, 0.4385], ["C", "2i", 0.3042, 0.2015, 0.6469], ["C", "2i", 0.3072, 0.9026, 0.5674], ["C", "2i", 0.3475, 0.0552, 0.6724], ["C", "2i", 0.4361, 0.0574, 0.8153], ["O", "2i", 0.0544, 0.9199, 0.8365], ["O", "2i", 0.066, 0.3591, 0.0886], ["O", "2i", 0.1357, 0.6023, 0.6805], ["O", "2i", 0.1651, 0.3273, 0.4817], ["O", "2i", 0.1651, 0.9166, 0.096], ["O", "2i", 0.2432, 0.5137, -0.0043], ["O", "2i", 0.4464, 0.918, 0.8382], ["O", "2i", 0.5049, 0.5876, 0.8292], ["O", "2i", 0.4948, 0.1966, 0.902]], "relaxed_in": "r²SCAN+rVV10", "starting_structure": "a measured one from the Crystallography Open Database"}, "ground_state": {"method": "r²SCAN+rVV10", "program": "our DFT code", "energy_above_hull_meV_per_atom": 114, "magnetic_order_without_4f_moments": "none"}, "notes_on_the_results": {"notes": ["The basins leave out 4% of the cell, where the density is under 0.001 electrons per bohr³.", "The remaining notes are on the crystal's structure and ground state.", "Its volume ends 8% smaller than in the measured structure from which it began. The calculation leaves out thermal and zero-point expansion."]}, "run_times": {"this_property": ["Our DFT code, r²SCAN+rVV10 single point with Bader charges (60 atoms, 72 k-points): 59 s on 16 vCPUs (AMD EPYC)."]}}